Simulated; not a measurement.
{"fragment": "F", "formula": "F", "covered_by": "F*, 8 in the cell, or 7.8 a nm²", "face": "Ir(111)", "about": "Part of a network of reactions for the thermal atomic layer deposition of Ir on itself. The slab was cut from the crystal at rev-vdW-DF2's lattice (a = 3.859 Å), and is 11.1 Å thick, with its lowest 67% of atoms held. In rev-vdW-DF2's tests of this slab with Cl, CO and an adatom, a finer k-mesh than the energies' moved an energy of adsorption by up to 0.02 eV (1.0%), a wider cell (where the site was the same) by 0.05 eV (2.3%), and more held layers by 0.06 eV (2.9%), where the percentages are of those energies' mean size.", "method": "Plane-wave PAW DFT in our DFT code. rev-vdW-DF2 made the structures and vibrations, from starts that learned potentials proposed, and r²SCAN+rVV10, optB88-vdW and RPBE are single points on those structures. optB88-vdW is close kin to rev-vdW-DF2, so their agreement shows little. RPBE has no dispersion, so it binds large fragments too weakly, to the slab and to each other. A star marks what is adsorbed. Energies are electronic, with no zero-point energy unless they say so. PET-MAD ran with D3 dispersion. The slab is Ir96, with its lowest 64 atoms held, in a cell of 1.03 nm² by 27.5 Å, with a dipole correction. Its k-mesh is 2×2 shifted for structures and 3×3 shifted for energies, which are extrapolated from a Gaussian smearing of 0.2 eV. Each energy had a search for lower electronic states. rev-vdW-DF2's also tested for a magnet, and the other methods have spin only where it found one. In a bond or a structure the slab's atoms are marked (s) and the layer's (l), and z is from the slab's highest atom under the layer alone. Atoms count as bonded within 1.22 times the sum of their covalent radii plus 0.1 Å, and hollows of different stacking aren't told apart. Wavenumbers are with the slab held still, so by the reduced mass the stretch of a bond to one of its atoms is too low, by up to about half where that atom is much the lighter. The layer is held still too, so the stretch of a heavy atom's bond to one of its light atoms can be several times too low. The layer's copies are spectators, and whatever the equation names is added to them. Every structure has that same count, which stay whole on the slab but are arranged anew, and its energy is taken against the layer alone, as its own search arranged it, which needn't be the lowest way. What is added can squeeze the spectators into the rest of a small cell, which can cost more than on a wide face at this coverage. Only a metal atom that is added, bare or in a complex, may bond to spectators, and not if one of its ligands is their like. Any other bond to one counts as another species, and so as another step. Whether such a layer would form, or last at a process's temperature, isn't tested here.", "the_layer_alone_in_rev-vdW-DF2": {"copies_by_their_bonds": {"F to 1 Ir": 8}}, "known_errors": ["Against 9 binding energies of H, O and small molecules on Ru, Rh and Ir, derived from measurements, the mean absolute error was 0.33 eV (29% of the mean size) in rev-vdW-DF2, 0.49 (43%) in r²SCAN+rVV10, 0.33 (29%) in optB88-vdW and 0.29 (25%) in RPBE. In rev-vdW-DF2, all of them were too strong. RPBE's error is mostly that of NH₃ and two alkanes, which it binds too weakly or not at all. In rev-vdW-DF2, 7 differences between them of over 0.2 eV (0.61 on average) were 25% off, and 100% had the right sign. So rev-vdW-DF2 missed our pass mark (0.2 eV and 25%, with differences under 50% off and 85% right in sign). Trends between faces are barely tested. No measured case had a halogen, a precursor or a large ligand, or was on Mo or a compound.", "That check is of clean faces. Among spectators only two values were checked, water's binding among O on Ru and CO's barrier to burning among O on Rh (with 0.44 of a layer, against the measured 0.5), and the mean absolute error was 0.18 eV (20% of the mean size) in rev-vdW-DF2, 0.33 (37%) in r²SCAN+rVV10, 0.18 (21%) in optB88-vdW and 0.27 (30%) in RPBE. These are too few for a pass.", "A lower arrangement may exist. A fragment that is no step's reactant has seldom had such a start.", "Of 161 random states and tops on covered faces, a search twice as long from another seed found one lower by over 0.1 eV for 29 (18%), by 1.12 eV at most, and only a higher one for 25. It found one for 1 of the 2 that had none.", "In 14 random cases with no spin in the narrower cells, VASP's r²SCAN+rVV10 gave the saddles' heights over their two ends within 0.008 eV of this program's on average (1.0% of their mean size), and 0.04 eV at worst."], "search": "The learned potential PET-MAD relaxed 56 starts, and then 32 changes to the lowest. Another learned potential relaxed the lowest again. DFT relaxed 6 of the proposed structures.", "reaction": "F(g) → F*", "its_energy_eV": {"covered": {"rev-vdW-DF2": -3.51, "r²SCAN+rVV10": -3.39, "optB88-vdW": -3.47, "RPBE": -2.98, "range": "0.53 eV, 16% of their mean size (0.12 eV without RPBE)", "signs": "agree"}, "clean": {"rev-vdW-DF2": -3.64, "r²SCAN+rVV10": -3.52, "optB88-vdW": -3.62, "RPBE": -3.18}}, "rise_from_the_clean_face_eV": {"rev-vdW-DF2": 0.13, "r²SCAN+rVV10": 0.13, "optB88-vdW": 0.14, "RPBE": 0.2, "range": "0.07 eV, 47% of their mean size (0.01 eV without RPBE)", "signs": "agree"}, "in_rev-vdW-DF2": {"bonded": "F to 1 Ir", "bonded_on_the_clean_face": "F to 1 Ir", "bonds_to_the_slab_Å": {"F1–Ir(s)": [1.93]}, "bader_charge_e": -0.5, "work_function_eV": {"the_layer_alone": 7.64, "with_it": 7.84}, "wavenumbers_cm-1": "118 142 537", "to_the_nearest_spectators_Å": ["F1–F(l) 2.81", "F1–F(l) 2.81", "F1–F(l) 4.50"], "structure_Å": "F1 0.00 0.00 1.93; Ir(s) 0.07 -0.04 0.00; F(l) 2.81 -0.03 1.90; F(l) 1.43 -2.42 1.90; F(l) -3.90 2.25 1.89"}, "run_times": ["a search for a fragment's layers with the learned potential PET-MAD (118 atoms): 2,085 s on 16 vCPUs (AMD EPYC).", "anneals by molecular dynamics, and relaxations with a learned potential, and not DFT (104 atoms): 139 s on one shared H100.", "relaxations with a learned potential, and not DFT, 2 runs (104 to 105 atoms): 1 s each on one shared H100.", "rev-vdW-DF2 relaxation of a slab in our DFT code, 10 runs (104 to 105 atoms): 63 to 324 s each on 16 vCPUs (AMD EPYC, Intel Xeon).", "rev-vdW-DF2 single point on a slab in our DFT code, with a search for lower electronic states, 3 runs (104 to 105 atoms): 214 to 855 s each on 16 vCPUs (AMD EPYC, Intel Xeon).", "a search for a fragment's poses with the learned potential PET-MAD (97 atoms): 52 s on 16 vCPUs (AMD EPYC).", "a search for a fragment's poses among spectators with the learned potential PET-MAD (105 atoms): 132 s on 16 vCPUs (AMD EPYC).", "r²SCAN+rVV10 single point on a slab in our DFT code, with a search for lower electronic states, 2 runs (104 to 105 atoms): 203 to 312 s each on 16 vCPUs (AMD EPYC).", "optB88-vdW single point on a slab in our DFT code, with a search for lower electronic states, 2 runs (104 to 105 atoms): 80 to 183 s each on 16 vCPUs (AMD EPYC, Intel Xeon).", "RPBE single point on a slab in our DFT code, with a search for lower electronic states, 2 runs (104 to 105 atoms): 52 to 71 s each on 16 vCPUs (AMD EPYC, Intel Xeon).", "rev-vdW-DF2 force constants of an adsorbate by finite differences in our DFT code (105 atoms): 299 s on 16 vCPUs (Intel Xeon)."]}